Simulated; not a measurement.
{"series": "BH3* + Br* → BH2* + HBr*, on the clean faces of conductors", "what_changes": "the face", "about": "These values are gathered from the members' own records, and the series may have further members that aren't given here. A pair of members is compared in the methods that have both. The methods disagree on it if two put it in opposite orders, each by more than any stated margin, and it's otherwise too close to tell if one is within that margin. Signs are counted likewise. A percentage is null where the mean size is within the margin. Agreement between methods doesn't show that they're right.", "quantities": [{"quantity": "the reaction's energy, in eV", "methods_and_checks": ["Plane-wave PAW DFT. rev-vdW-DF2 made the structures and vibrations, from starts that learned potentials proposed, and r²SCAN+rVV10, optB88-vdW and RPBE are single points on those structures. optB88-vdW is close kin to rev-vdW-DF2, so their agreement shows little, and RPBE has no dispersion, so it binds large fragments too weakly. A star marks what is adsorbed. Each fragment is alone in its cell on a clean face, where a film that grows is crowded and rough. Energies are electronic, with no zero-point energy unless they say so. Against 9 binding energies of H, O and small molecules on Ru, Rh and Ir, derived from measurements, the mean absolute error was 0.33 eV (29% of the mean size) in rev-vdW-DF2, 0.49 (43%) in r²SCAN+rVV10, 0.33 (29%) in optB88-vdW and 0.29 (25%) in RPBE. In rev-vdW-DF2, all of them were too strong. RPBE's error is mostly that of NH₃ and two alkanes, which it binds too weakly or not at all. In rev-vdW-DF2, 7 differences between them of over 0.2 eV (0.61 on average) were 25% off, and 100% had the right sign. So rev-vdW-DF2 missed our pass mark (0.2 eV and 25%, with differences under 50% off and 85% right in sign). Trends between faces are barely tested. No measured case had a halogen, a precursor or a large ligand, or was on Mo or a compound."], "members": [{"member": "Mo(110)", "rev-vdW-DF2": 2.36, "r²SCAN+rVV10": 2.49, "optB88-vdW": 2.39, "RPBE": 2.29}, {"member": "Mo(111)", "rev-vdW-DF2": 2.25, "r²SCAN+rVV10": 2.47, "optB88-vdW": 2.28, "RPBE": 2.09}, {"member": "Mo(321)", "rev-vdW-DF2": 2.09, "r²SCAN+rVV10": 2.26, "optB88-vdW": 2.12, "RPBE": 2.07}, {"member": "W(110)", "rev-vdW-DF2": 2.28, "r²SCAN+rVV10": 2.41, "optB88-vdW": 2.26, "RPBE": 2.08}], "agreement": {"margin": 0.05, "all methods but RPBE": {"on_each_member's_sign": {"agree": 4, "disagree": 0}, "on_each_pair's_order": {"agree": 4, "disagree": 0, "too_close_to_tell": 2}}, "all methods": {"on_each_member's_sign": {"agree": 4, "disagree": 0}, "on_each_pair's_order": {"agree": 2, "disagree": 0, "too_close_to_tell": 4}}, "r²SCAN+rVV10 against rev-vdW-DF2": {"on_each_member's_sign": {"agree": 4, "disagree": 0}, "on_each_pair's_order": {"agree": 4, "disagree": 0, "too_close_to_tell": 2}, "mean_difference": 0.163, "mean_absolute_difference_as_percent_of_the_mean_size": 7.2, "mean_absolute_difference_in_changes_between_members_as_percent_of_their_mean_size": 36.9}, "optB88-vdW against rev-vdW-DF2": {"on_each_member's_sign": {"agree": 4, "disagree": 0}, "on_each_pair's_order": {"agree": 5, "disagree": 0, "too_close_to_tell": 1}, "mean_difference": 0.0175, "mean_absolute_difference_as_percent_of_the_mean_size": 1.2, "mean_absolute_difference_in_changes_between_members_as_percent_of_their_mean_size": 17.9}, "RPBE against rev-vdW-DF2": {"on_each_member's_sign": {"agree": 4, "disagree": 0}, "on_each_pair's_order": {"agree": 3, "disagree": 0, "too_close_to_tell": 3}, "mean_difference": -0.112, "mean_absolute_difference_as_percent_of_the_mean_size": 5.0, "mean_absolute_difference_in_changes_between_members_as_percent_of_their_mean_size": 75.0}}}, {"quantity": "the barrier, as the rise from the reactants to the highest of them, the top and the products, in eV", "methods_and_checks": ["Plane-wave PAW DFT. rev-vdW-DF2 made the structures and vibrations, from starts that learned potentials proposed, and r²SCAN+rVV10, optB88-vdW and RPBE are single points on those structures. optB88-vdW is close kin to rev-vdW-DF2, so their agreement shows little, and RPBE has no dispersion, so it binds large fragments too weakly. A star marks what is adsorbed. Each fragment is alone in its cell on a clean face, where a film that grows is crowded and rough. Energies are electronic, with no zero-point energy unless they say so. Against 15 barriers of small molecules on Ru, Rh, Ir and NiAl, derived from measurements (three are those of functionals that match molecular beams, one of them RPBE), the mean absolute error was 0.41 eV (46% of the mean size) in rev-vdW-DF2, 0.50 (55%) in r²SCAN+rVV10, 0.35 (39%) in optB88-vdW and 0.16 (18%) in RPBE. On average rev-vdW-DF2 put the 7 from the gas 0.56 eV (77%) too low, the 5 splittings on the surface 0.29 eV (31%) too low and the 3 recombinations 0.28 eV (22%) too high. In rev-vdW-DF2, 29 differences between them of over 0.2 eV (0.87 on average) were 58% off, and 86% had the right sign. So rev-vdW-DF2 missed our pass mark (0.2 eV and 25%, with differences under 50% off and 85% right in sign). RPBE met it. Trends between faces are barely tested. No measured case had a halogen, a precursor or a large ligand, or was on Mo or a silicide."], "members": [{"member": "Mo(111)", "note": "On the lowest proposed path DFT couldn't converge this step's saddle, so the barrier is only an estimate, which may be too high or too low. ", "rev-vdW-DF2": 2.33, "r²SCAN+rVV10": 2.48, "optB88-vdW": 2.39, "RPBE": 2.39}, {"member": "W(110)", "rev-vdW-DF2": 2.72, "r²SCAN+rVV10": 2.97, "optB88-vdW": 2.67, "RPBE": 2.55}], "agreement": {"margin": 0.05, "all methods but RPBE": {"on_each_member's_sign": {"agree": 2, "disagree": 0}, "on_each_pair's_order": {"agree": 1, "disagree": 0}}, "all methods": {"on_each_member's_sign": {"agree": 2, "disagree": 0}, "on_each_pair's_order": {"agree": 1, "disagree": 0}}, "r²SCAN+rVV10 against rev-vdW-DF2": {"on_each_member's_sign": {"agree": 2, "disagree": 0}, "on_each_pair's_order": {"agree": 1, "disagree": 0}, "mean_difference": 0.2, "mean_absolute_difference_as_percent_of_the_mean_size": 7.9, "mean_absolute_difference_in_changes_between_members_as_percent_of_their_mean_size": 25.6}, "optB88-vdW against rev-vdW-DF2": {"on_each_member's_sign": {"agree": 2, "disagree": 0}, "on_each_pair's_order": {"agree": 1, "disagree": 0}, "mean_difference": 0.005, "mean_absolute_difference_as_percent_of_the_mean_size": 2.2, "mean_absolute_difference_in_changes_between_members_as_percent_of_their_mean_size": 28.2}, "RPBE against rev-vdW-DF2": {"on_each_member's_sign": {"agree": 2, "disagree": 0}, "on_each_pair's_order": {"agree": 1, "disagree": 0}, "mean_difference": -0.055, "mean_absolute_difference_as_percent_of_the_mean_size": 4.6, "mean_absolute_difference_in_changes_between_members_as_percent_of_their_mean_size": 59.0}}}]}